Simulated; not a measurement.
{"formula": "HfZrTiPd4As4", "space_group": "Pm", "property": "electric field gradients and quadrupole couplings", "method": {"name": "r²SCAN", "program": "dft", "known_error": "In our tests on 74 crystals, 83 quadrupole couplings of various elements lay typically 10% from the measured ones, and within 25% four times in five, though small ones can be far off."}, "notes": ["The gradients are for atoms at rest. Vzz is the tensor's principal value of largest size. A coupling is the size of eQVzz/h, for the isotope's tabulated quadrupole moment Q (Stone, IAEA, INDC(NDS)-0833, 2021). A site's number counts its element's sites in the structure's order.", "Spin–orbit coupling is left out, which can move the gradients at and beside Hf. In our tests it moved some heavy elements' by next to nothing, and Bi's in Bi₂Se₃ by over half."], "caution": "Some of these results are doubtful; see the notes after them.", "structure": {"cell": {"a": 6.537, "b": 3.887, "c": 7.651, "beta": 90.18}, "sites": [["Hf", "1a", 0, 0, 0], ["Zr", "1b", 0.4291, 0.5, 0.4931], ["Ti", "1b", 0.9204, 0.5, 0.6256], ["Pd", "1a", 0.1033, 0, 0.3692], ["Pd", "1a", 0.6119, 0, 0.7536], ["Pd", "1b", 0.3144, 0.5, 0.8713], ["Pd", "1b", 0.8322, 0.5, 0.2484], ["As", "1a", 0.1984, 0, 0.6835], ["As", "1a", 0.7109, 0, 0.4367], ["As", "1b", 0.2419, 0.5, 0.1859], ["As", "1b", 0.7209, 0.5, 0.9323]], "relaxed_in": "r²SCAN", "starting_structure": "a calculated one from the Open Quantum Materials Database"}, "values": {"sites": {"Hf": {"Vzz_1e21_V_per_m2": 10.1, "asymmetry": 0.79, "isotope": "177Hf", "quadrupole_coupling_size_MHz": 822, "highest_NQR_line_MHz": 164}, "Zr": {"Vzz_1e21_V_per_m2": -3.14, "asymmetry": 0.03, "isotope": "91Zr", "quadrupole_coupling_size_MHz": 13.4, "highest_NQR_line_MHz": 4.01}, "Ti": {"Vzz_1e21_V_per_m2": -1.2, "asymmetry": 0.46, "isotope": "49Ti", "quadrupole_coupling_size_MHz": 7.15, "highest_NQR_line_MHz": 1.5}, "Pd1": {"Vzz_1e21_V_per_m2": null}, "Pd2": {"Vzz_1e21_V_per_m2": null}, "Pd3": {"Vzz_1e21_V_per_m2": null}, "Pd4": {"Vzz_1e21_V_per_m2": null}, "As1": {"Vzz_1e21_V_per_m2": 6.18, "asymmetry": 0.71, "Vzz_axis": "at 28° to its shortest bond (to Pd)", "isotope": "75As", "quadrupole_coupling_size_MHz": 46.5, "highest_NQR_line_MHz": 25.1}, "As2": {"Vzz_1e21_V_per_m2": 10.8, "asymmetry": 0.11, "Vzz_axis": "towards a neighbouring Pd", "isotope": "75As", "quadrupole_coupling_size_MHz": 81.3, "highest_NQR_line_MHz": 40.7}, "As3": {"Vzz_1e21_V_per_m2": -14.8, "asymmetry": 0.64, "Vzz_axis": "towards a neighbouring Zr", "isotope": "75As", "quadrupole_coupling_size_MHz": 111, "highest_NQR_line_MHz": 59.2}, "As4": {"Vzz_1e21_V_per_m2": -3.94, "asymmetry": 0.38, "Vzz_axis": "along b", "isotope": "75As", "quadrupole_coupling_size_MHz": 29.6, "highest_NQR_line_MHz": 15.2}}}, "ground_state": {"method": "r²SCAN", "program": "dft", "energy_above_hull_meV_per_atom": 13, "magnetic_order": "none"}, "notes_on_the_results": {"notes": ["In 10²¹ V/m², Vzz comes out as +3.14 (asymmetry 0.21) at Pd1, +2.08 (asymmetry 0.67) at Pd2, −3.93 (asymmetry 0.23) at Pd3 and −3.23 (asymmetry 0.01) at Pd4. That isn't given as a value, since it's what is left of large parts that cancel, on which our codes have disagreed.", "By Löwdin's projections, As1's p orbital along the axis of Vzz holds 1.27 electrons, and the two across it 1.31 each on average; As2's p orbital along the axis of Vzz holds 1.21 electrons, and the two across it 1.32 each on average; As3's p orbital along the axis of Vzz holds 1.34 electrons, and the two across it 1.20 each on average. These counts move charge from anions to cations, so they compare only between sites with like neighbours, and to about 0.03 electron. In our tests an imbalance of under 0.2 electron followed the gradient poorly.", "At Hf, Zr and Ti, a coarser mesh of k-points may change the gradient by up to a quarter, or by 0.04 × 10²¹ V/m² where it is small."]}, "run_times": {"this_property": ["r²SCAN single point with electric field gradients, 2 runs (11 atoms): 30 s (448 k-points) and 54 s (924 k-points) on 16 vCPUs (AMD EPYC).", "r²SCAN single point (11 atoms, 448 k-points): 40 s on 16 vCPUs (AMD EPYC).", "Together these used 33 vCPU-minutes."]}}